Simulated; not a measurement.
{"formula": "MgPtPuO6", "space_group": "P-31c", "property": "refractive index and optical absorption", "method": {"name": "r²SCAN by independent particles, moved to HSE06's gap, without excitons, local fields, phonons or spin–orbit coupling", "program": "dft", "known_error": "In our test on PbTe, whose gap spin–orbit coupling nearly closes, this method falsely made it a solar cell of 28% efficiency."}, "notes": ["Spin–orbit coupling, which is left out, splits a partly filled f shell, and may change the gap and this spectrum markedly.", "The onsets share the error of HSE06's gap. We have no test on such magnets, and in our tests on four magnetic dioxides of actinides HSE06 missed the measured gap by 0.3 eV on average.", "The remaining notes are on the crystal's structure and ground state.", "A partly filled 5f shell has several states in r²SCAN, and a calculation can end in one that is up to 0.1 eV per atom above the lowest, with another gap and another ranking of the magnetic orders.", "r²SCAN puts the filled 5f levels of plutonium too high and the empty ones too low, so the real gap may be much wider than r²SCAN's, as it was by 1.5 to 2 eV in our tests of three dioxides.", "The ground state's two gaps alone don't show whether spin–orbit coupling has inverted the bands.", "With spin–orbit coupling a gap in r²SCAN is usually too narrow, unless the bands are inverted, so it needn't be nearer the real one than the gap without.", "r²SCAN can choose the wrong magnetic order, or give one to a crystal that really has none."], "caution": "Some of these results are doubtful; see the notes after them.", "values": {"refractive_index_at_long_wavelengths": 2.48, "electronic_permittivity": 6.16, "refractive_index_at_589_nm": 2.75, "refractive_index_at_589_nm_by_polarisation": {"across c": 2.94, "along c": 2.31}, "birefringence_at_long_wavelengths": 0.424, "birefringence_at_589_nm": 0.635, "abbe_number": null, "onset_of_direct_absorption_at_1_per_μm_eV": 2.35, "onset_above_band_gap_eV": 0.03, "onset_of_direct_absorption_at_10_per_μm_eV": 2.36, "direct_absorption_at_589_nm_per_μm": 0, "efficiency_of_an_ideal_solar_cell_0.5_μm_thick_by_direct_absorption_percent": 12.7}, "structure": {"cell": {"a": 5.202, "c": 9.153}, "sites": [["Mg", "2b", 0, 0, 0], ["Pt", "2c", "1/3", "2/3", 0.25], ["Pu", "2d", "2/3", "1/3", 0.25], ["O", "12i", 0.011, 0.3443, 0.1293]], "relaxed_in": "r²SCAN", "starting_structure": "a calculated one from the Alexandria database"}, "ground_state": {"method": "r²SCAN", "program": "dft", "energy_above_hull_meV_per_atom": 80, "magnetic_order": "antiferromagnetic"}, "notes_on_the_results": {"notes": ["Spin–orbit coupling takes much of r²SCAN's gap, so this spectrum, which lacks it, may be far from the real one.", "Every transition is moved up by 1.51 eV, which makes the least direct gap 2.35 eV, as in HSE06. The band gap in HSE06 is 2.32 eV, and without phonons nothing is absorbed between the two.", "The transition across r²SCAN's least direct gap, at A, is weak: its Kane energy 2|p|²/m is 0.01 eV, as a mean over polarisations (0.02 across c and 0.00 along c). That is summed over the 2 transitions within about 0.03 eV of the lowest. The first transition at that point whose mean Kane energy is 1 eV or more lies 2.93 eV higher. But absorption is strong just above that gap, so the transition across the least direct gap doesn't describe the edge.", "Some polarisation reaches 1 per μm at 2.35 eV, and at 2.83 eV all of them do, a spread of 0.47 eV. By axis, it is first reached at 2.35 eV across c and 2.83 eV along c. In between, the strongest absorption falls back to 0.01 per μm, at 2.69 eV.", "Up to 9 eV, the mean ε₂, smoothed by 0.1 eV, has peaks of 5.4 at 3.8 eV, 6.0 at 5.3 eV and 7.2 at 6.7 eV.", "The mean index doesn't rise from 656 nm to 486, where it is 2.66 and 2.50, so it has no Abbe number.", "Sunlight (AM1.5G) offers 8.6 mA/cm² above the band gap of 2.32 eV, of which a film 500 nm thick on a mirror, with no reflection at its front, absorbs 6.8. With only the radiative loss of a perfect absorber with that gap, a film's efficiency would be 12.7%. That is as uncertain as the absorption near the edge.", "The shift exceeds the gap that it corrects, so the strength of the absorption near the edge is uncertain. Where that absorption is strong, the index is uncertain too, even at long wavelengths. In a magnet one shift for all transitions is crude, and those within an ion's own shell, which colour many such crystals, are missing. With Pu, spin–orbit coupling could lower the edge by anything from almost nothing to about 1.2 eV, and no value from this spectrum is corrected for that. If p, d or f levels of Pt and Pu form a band edge, spin–orbit coupling mixes them, which can brighten a weak or forbidden transition, though not one that parity forbids, and can shrink the spread between polarisations. r²SCAN misplaces the f levels of Pu, so the transitions from or to them are unreliable.", "The remaining notes are on the crystal's structure and ground state.", "The ground state's moments on plutonium are the spins alone, without the orbital moments that spin–orbit coupling brings. The real moments on plutonium, and their order, may be quite different, or they may vanish."]}, "run_times": {"this_property": ["HSE06 single point with band energies, 3 runs (18 atoms, 48 k-points, bands at 2 k-points, spin-polarised): 2.5 to 8.2 min each on 16 vCPUs (Intel Xeon), summing to 14 min.", "PBEsol+U single point, 6 runs (18 atoms, 18 k-points, spin-polarised): 24 s to 4.3 min each on 4 vCPUs (Intel Xeon), summing to 12 min.", "PBEsol+U search for the lowest filling of the orbitals (18 atoms, 18 k-points, spin-polarised, light settings): 3.2 min on 4 vCPUs (Intel Xeon).", "r²SCAN single point with independent-particle optics, 2 runs (18 atoms, 196 k-points, spin-polarised): 64 s (1 k-point for the optics, 57 empty bands) and 4.6 min (83 empty bands, k·p interpolation between the k-points) on 16 vCPUs.", "Together these used 6.2 vCPU-hours."]}}